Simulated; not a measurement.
{"formula": "La3NiInS7", "space_group": "P6_3", "property": "dielectric response", "method": {"name": "r²SCAN finite displacements for the vibrations and the Born charges, by forces and Berry phases, and HSE06 perturbation theory for the electronic permittivity, at 0 K, in its magnetic order", "program": "dft", "known_error": "In our tests of this method on magnetic insulators in which HSE06 gave a value, most of them with a U, the electronic permittivity was typically 5% from the measured one (12 crystals, whose mean errors reached 10%), and the static one typically 7% (15, many measured at room temperature, whose mean errors reached 21%)."}, "notes": ["The indices and the reflectance, at normal incidence, hold well below the gap and above the vibrations, and the polarisability is by Clausius and Mossotti's relation. A single permittivity is a mean over directions, and the single index and the reflectance follow from the mean electronic permittivity. The principal indices are listed lowest first, and the birefringence is their spread.", "Tensors have x along a and y in the plane of a and b, and a Born tensor is that of the atom at its site's listed position, with a row for each direction of the field. An element's sites are numbered in the structure's order.", "The listed frequencies are harmonic, at Γ and transverse, with each degenerate set given once. Stability away from Γ wasn't calculated.", "The static permittivity is for a cell that keeps its shape, so it leaves out any part from a piezoelectric strain.", "The remaining notes are on the crystal's structure and ground state.", "r²SCAN can choose the wrong magnetic order, or give one to a crystal that really has none."], "caution": "Some of these results are doubtful; see the notes after them.", "values": {"static_permittivity": 16.2, "electronic_permittivity": 6.31, "ionic_permittivity": 9.85, "refractive_index": 2.51, "principal_refractive_indices": [2.496, 2.496, 2.545], "birefringence": 0.049, "reflectance_below_the_gap": 0.185, "electronic_polarisability_Å3_per_formula_unit": 43.2, "static_permittivity_tensor": [[15.7, 0, 0], [0, 15.7, 0], [0, 0, 17.1]], "electronic_permittivity_tensor": [[6.23, 0, 0], [0, 6.23, 0], [0, 0, 6.47]], "born_charges_e": [{"site": "La", "mean": 4.3, "tensor": [[3.62, -0.23, 0.27], [-0.1, 5.46, 0.55], [0.2, -0.14, 3.81]]}, {"site": "Ni", "mean": 1.49, "tensor": [[0.98, -0.03, 0], [0.03, 0.98, 0], [0, 0, 2.51]]}, {"site": "In", "mean": 2.81, "tensor": [[2.61, 0.05, 0], [-0.05, 2.61, 0], [0, 0, 3.2]]}, {"site": "S1", "mean": -2.58, "tensor": [[-2.47, 0, 0], [0, -2.47, 0], [0, 0, -2.79]]}, {"site": "S2", "mean": -2.47, "tensor": [[-2.68, 0.31, 0.3], [0.36, -2.61, -0.11], [0.48, -0.05, -2.13]]}, {"site": "S3", "mean": -2.4, "tensor": [[-2.56, -0.02, 0.12], [-0.17, -1.99, -0.49], [0.03, -0.27, -2.65]]}], "infrared_active_frequencies_cm-1": [43, 70, 78, 83, 98, 122, 125, 158, 164, 171, 178, 180, 199, 206, 221, 229, 244, 266, 287, 313, 323, 355], "permittivity_that_each_adds": [0.05, 0.05, 0.17, 0.11, 0.43, 0.28, 0.83, 0.63, 1.3, 1.06, 0.33, 1.95, 0.6, 0.47, 0.26, 0.01, 0.9, 0.06, 0.14, 0.12, 0.0, 0.1], "other_optical_frequencies_cm-1": [68, 71, 75, 80, 91, 105, 130, 131, 136, 156, 168, 172, 183, 204, 217, 223, 230, 233, 249, 267, 283, 321, 327, 355], "highest_polar_longitudinal_frequency_cm-1": 370}, "structure": {"cell": {"a": 10.111, "c": 6.391}, "sites": [["La", "6c", 0.1541, 0.3734, 0], ["Ni", "2a", 0, 0, 0.3247], ["In", "2b", "1/3", "2/3", 0.4296], ["S", "2b", "1/3", "2/3", 0.806], ["S", "6c", 0.0809, 0.5642, 0.2648], ["S", "6c", 0.0939, 0.2203, 0.5874]], "relaxed_in": "r²SCAN", "starting_structure": "a measured one from the Crystallography Open Database"}, "ground_state": {"method": "r²SCAN", "program": "dft", "energy_above_hull_meV_per_atom": 8, "magnetic_order": "antiferromagnetic"}, "notes_on_the_results": {"notes": ["Perturbation theory here doesn't take r²SCAN with spin, so the electronic permittivity is HSE06's, on the same structure. The field's k-mesh was a little too coarse. So HSE06's response is corrected by half of the change that PBEsol+U shows from that mesh to a converged one, since HSE06's electronic permittivity changed by about that share in our tests. Uncorrected, the mean electronic permittivity is 6.23.", "Of the 9.85 that the ions add to the mean permittivity, 1.95 comes from the vibration at 180 cm⁻¹ (kinetic energy 73% S and 20% Ni), 1.30 from that at 164 cm⁻¹ (69% S and 22% Ni) and 1.06 from that at 171 cm⁻¹ (88% S). The lowest vibration that adds 0.1 or more is at 78 cm⁻¹ (61% Ni and 25% S), and adds 0.17. The polar vibrations' mean frequency, weighted by what each adds and taken over inverse squares, is 156 cm⁻¹. That leaves out those under 70 cm⁻¹, which together add only 0.05.", "The lowest optical vibration's kinetic energy is 85% La and 14% S, and the highest one's 86% S and 14% In.", "For comparison, the crystal was relaxed again and calculated wholly in PBEsol, with a U of 6.2 eV on Ni. Its volume there is 4.3% smaller. That gives a mean electronic permittivity of 7.82 and a static one of 17.7, with the lowest vibration at 45 cm⁻¹. That relaxation, and any run in PBEsol with phonons or Berry phases, count in this record's times, but not in its values.", "The remaining notes are on the crystal's structure and ground state.", "Without a U, the gap in r²SCAN of a compound with moments on an open d shell can be several times too narrow."]}, "run_times": {"this_property": ["r²SCAN finite-difference Γ-point phonons with their ground state (24 atoms, 45 k-points, spin-polarised): 31 min on 16 vCPUs (AMD EPYC).", "r²SCAN single point with Berry-phase polarisation, 25 runs (24 atoms, 45 k-points, spin-polarised): 2.3 to 4.0 min each on 16 vCPUs (AMD EPYC), summing to 82 min.", "HSE06 single point (24 atoms, 12 k-points, spin-polarised): 89 s on 16 vCPUs (AMD EPYC).", "HSE06 DFPT permittivity and Born charges with their ground state (24 atoms, 12 k-points, spin-polarised): 33 min on 32 vCPUs (AMD EPYC).", "PBEsol+U single point (24 atoms, 36 k-points, spin-polarised): 54 s on 4 vCPUs (AMD EPYC).", "PBEsol+U single point, 2 runs (24 atoms, 96 k-points, spin-polarised): 38 to 42 s each on 16 vCPUs (AMD EPYC).", "PBEsol+U single point with band energies, 4 runs (24 atoms, 96 k-points, spin-polarised): from 56 s (bands at 32 k-points) to 68 s (bands at 35 k-points) on 16 vCPUs (AMD EPYC), summing to 4.2 min.", "PBEsol+U DFPT permittivity and Born charges with their ground state (24 atoms, 12 k-points, spin-polarised): 3.0 min on 16 vCPUs (AMD EPYC).", "PBEsol+U DFPT permittivity and Born charges with their ground state (24 atoms, 45 k-points, 288-point k-mesh for the field's response in a reduced basis, spin-polarised): 8.4 min on 32 vCPUs (AMD EPYC).", "PBEsol+U relaxation (24 atoms, 36 k-points, spin-polarised, 6 steps): 46 s on 16 vCPUs (AMD EPYC).", "PBEsol+U DFPT Γ-point phonons, permittivity and Born charges with their ground state (24 atoms, 45 k-points, 288-point k-mesh for the field's response in a reduced basis, spin-polarised): 74 min on 32 vCPUs (Intel Xeon).", "Together these used 95 vCPU-hours."]}}